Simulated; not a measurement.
{"step": "SiH3Br* → SiH3* + Br*", "face": "TaSi₂(10-12)", "about": "Part of a network of reactions for the thermal atomic layer deposition of TaSi2 on itself. The slab was cut from the crystal at rev-vdW-DF2's lattice (a = 4.800, c = 6.586 Å), and is 7.6 Å thick, with its lowest 52% of atoms held and Si outermost. In rev-vdW-DF2 it had the lowest surface energy of 24 endings of 6 low-index faces that aren't polar, each in its smallest cell, at chemical potentials midway between those of the film's equilibria with its two neighbouring solids. In rev-vdW-DF2's tests of this slab with Cl, CO and an adatom, a finer k-mesh than the energies' moved an energy of adsorption by up to 0.009 eV (0.6%), a wider cell (where the site was the same) by 0.01 eV (0.7%), and more held layers by 0.06 eV (3.8%), where the percentages are of those energies' mean size.", "method": "Plane-wave PAW DFT in our DFT code. rev-vdW-DF2 made the structures and vibrations, from starts that learned potentials proposed, and r²SCAN+rVV10, optB88-vdW and RPBE are single points on those structures. optB88-vdW is close kin to rev-vdW-DF2, so their agreement shows little, and RPBE has no dispersion, so it binds large fragments too weakly. A star marks what is adsorbed. Each fragment is alone in its cell on a clean face, where a film that grows is crowded and rough. Energies are electronic, with no zero-point energy unless they say so. The slab is Ta27Si60, with its lowest 45 atoms held, in a cell of 1.53 nm² by 25 Å, with a dipole correction. Its k-mesh is 2×2 shifted for structures and 3×3 shifted for energies, which are extrapolated from a Gaussian smearing of 0.2 eV. Each energy had a search for lower electronic states. rev-vdW-DF2's also tested for a magnet, and the other methods have spin only where it found one. Wavenumbers are with the slab held still, so by the reduced mass the stretch of a bond to one of its atoms is too low, by up to about half where that atom is much the lighter. Reactants and products are each at their lowest found, and apart, from runs that aren't among those timed here. For a metal complex that any cycle doses, a whole silane, H2, O2, O3 and N2O, that is only among the forms in which it lands from the gas. Free molecules and solids were relaxed in rev-vdW-DF2 too, in cells and meshes of their own, and each method has one cutoff for them and the slab. Atoms count as bonded within 1.22 times the sum of their covalent radii plus 0.1 Å, and hollows of different stacking aren't told apart.", "search": "The learned potential PET-MAD began 18 scans and 40 guesses with the bonds half made, and refined the lowest, which it also tried at 24 other places. Another learned potential climbed from 32 copies of the lowest tops. DFT tried 4 of the lowest paths, and a lower one may exist. Moves between sites and conformers are taken to be faster than the step. One calculator jumped between all these structures, which is the likely cause of any warning on its trajectory's energy.", "known_errors": ["Against 15 barriers of small molecules on Ru, Rh, Ir and NiAl, derived from measurements (three are those of functionals that match molecular beams, one of them RPBE), the mean absolute error was 0.41 eV (46% of the mean size) in rev-vdW-DF2, 0.50 (55%) in r²SCAN+rVV10, 0.35 (39%) in optB88-vdW and 0.16 (18%) in RPBE. On average rev-vdW-DF2 put the 7 from the gas 0.56 eV (77%) too low, the 5 splittings on the surface 0.29 eV (31%) too low and the 3 recombinations 0.28 eV (22%) too high. In rev-vdW-DF2, 29 differences between them of over 0.2 eV (0.87 on average) were 58% off, and 86% had the right sign. So rev-vdW-DF2 missed our pass mark (0.2 eV and 25%, with differences under 50% off and 85% right in sign). RPBE met it. Trends between faces are barely tested. No measured case had a halogen, a precursor or a large ligand, or was on Mo or a silicide.", "A random 162 steps were searched again on PET-MAD alone, about three times as hard and from another seed. In rev-vdW-DF2 its top was over 0.1 eV lower (about 14% of a typical barrier) in 24, and that much higher in 11. Only 10 of the lower ones were converged saddles that lead to the products, and those were at most 0.5 eV lower.", "As a test of the program alone, VASP made r²SCAN+rVV10 single points on the same structures for 1099 steps of smaller fragments without spin. Its barriers differed from our DFT code's by a mean 0.004 eV (0.6% of their mean size), and by at most 0.03."], "outcome": "The top is a saddle that was converged on DFT's forces, with a negative curvature along its mode. DFT relaxations from its two sides gave the structures before and after it. Those could stop at 0.05 eV/Å, so either may be a shelf and no true minimum.", "top_above_the_reactants_eV": {"rev-vdW-DF2": 0.29, "r²SCAN+rVV10": 0.32, "optB88-vdW": 0.35, "RPBE": 0.56, "range": "0.27 eV, 71% of their mean size (0.06 eV without RPBE)"}, "top_above_the_free_molecule_eV": {"rev-vdW-DF2": -0.07, "r²SCAN+rVV10": -0.03, "optB88-vdW": -0.08, "RPBE": 0.72, "range": "0.80 eV, 356% of their mean size (0.05 eV without RPBE)", "signs": "differ, but only by RPBE's"}, "reaction_energy_eV": {"rev-vdW-DF2": -1.27, "r²SCAN+rVV10": -1.44, "optB88-vdW": -1.14, "RPBE": -0.87, "range": "0.57 eV, 48% of their mean size (0.30 eV without RPBE)", "signs": "agree"}, "rates": {"about": "By transition-state theory, at kT/h over the highest in free energy of the top and the two sides, with no tunnelling, diffusion or count of equivalent paths. Where two fragments meet, a constant is per site, and is to be multiplied by both coverages. The adsorbate's atoms vibrate harmonically on a rigid slab, with imaginary modes and those under 50 cm⁻¹ raised to that, which understates the entropy of what is loosely bound.", "°C": [200, 300, 400], "forward": {"rev-vdW-DF2_zero_point_change_to_the_top_eV": -0.03, "rev-vdW-DF2_prefactor_over_the_top_at_300_°C_per_s": "6.0e+11", "log10_rate_constant_per_s": {"rev-vdW-DF2": [9.0, 9.5, 9.9], "r²SCAN+rVV10": [8.7, 9.2, 9.6], "optB88-vdW": [8.4, 9.0, 9.4], "RPBE": [6.1, 7.1, 7.8], "range": [2.9, 2.4, 2.1], "range_without_RPBE": [0.6, 0.5, 0.5]}}, "backward": {"rev-vdW-DF2_zero_point_change_to_the_top_eV": -0.01, "rev-vdW-DF2_prefactor_over_the_top_at_300_°C_per_s": "2.5e+13", "log10_rate_constant_per_s": {"rev-vdW-DF2": [-3.1, -0.2, 1.9], "r²SCAN+rVV10": [-5.3, -2.0, 0.4], "optB88-vdW": [-2.3, 0.5, 2.4], "RPBE": [-1.8, 0.9, 2.8], "range": [3.5, 2.9, 2.4], "range_without_RPBE": [3.0, 2.5, 2.0]}}, "from_the_gas": {"about": "Of an ideal gas that is trapped at every collision, and then either leaves or takes this step, on 15 sites a nm².", "collisions_per_site_and_s_at_10_Pa": [7700.0, 7000.0, 6400.0], "log10_chance_per_collision": {"rev-vdW-DF2": [-3.0, -2.9, -2.9], "r²SCAN+rVV10": [-3.4, -3.3, -3.2], "optB88-vdW": [-2.9, -2.9, -2.9], "RPBE": [-11.4, -9.9, -8.8], "range": [8.5, 7.0, 5.9], "range_without_RPBE": [0.5, 0.4, 0.3]}}}, "in_rev-vdW-DF2": {"apart": {"SiH3Br*": "no bond to the slab", "Br*": "Br to 1 Si and 1 Ta", "SiH3*": "Si to 1 Si and 1 Ta; H to 1 Ta"}, "along_the_path": {"before": {"eV_against_the_top_on_the_structures_mesh": -0.27, "parting_Si1–Br5_Å": 2.25, "bonded": "no bond to the slab"}, "top": {"eV_against_the_top_on_the_structures_mesh": 0.0, "parting_Si1–Br5_Å": 2.47, "bonded": "Si to 1 Si; Br to 1 Ta"}, "after": {"eV_against_the_top_on_the_structures_mesh": -1.58, "parting_Si1–Br5_Å": 4.79, "bonded": "Si to 1 Si and 1 Ta; H to 1 Ta; Br to 1 Si and 1 Ta"}}, "at_the_top": {"bonds_to_the_slab_Å": {"Si1–Si(s)": [2.83], "Br5–Ta(s)": [2.82]}, "own_bonds_Å": {"Si1–H2": 1.49, "Si1–H3": 1.5, "Si1–H4": 1.5, "Si1–Br5": 2.47}, "bader_charge_e": -0.19, "bader_charges_e": {"Si1": 2.29, "H2": -0.64, "H3": -0.64, "H4": -0.64, "Br5": -0.56}, "work_function_eV": {"clean": 4.94, "with_it": 4.85}, "d_band_centre_of_the_bonded_atoms_when_clean_eV": 0.61, "largest_move_of_a_slab_atom_Å": 0.15, "wavenumbers_cm-1": "128i 39 64 75 125 200 224 475 527 811 876 957 2078 2113 2169", "structure_Å": "Si1 0.00 0.00 2.40; H2 0.31 -1.43 2.65; H3 -1.42 0.28 2.02; H4 0.21 0.73 3.69; Br5 1.98 1.21 1.54; Si(s) 0.09 -0.50 -0.39; Ta(s) 2.57 0.62 -1.15"}}, "notes": ["SiH3Br* is taken as it lands from the gas, with no full bond from its Si to the slab. A form with one may be much lower, and may be the one in which it lands on another face.", "In RPBE the reactant lies above the free molecule at this structure, so that method's rates here mean little."], "doubts": ["Some of these results are doubtful; see the notes after them."], "notes_on_the_results": {"doubts": ["On PET-MAD the molecule broke as it landed in 12 of 40 tries, so it probably also has a faster way to split than this one."]}, "run_times": ["a search for a fragment's poses with the learned potential PET-MAD (92 atoms): 312 s on 16 vCPUs (AMD EPYC).", "a search for a step's saddles with the learned potential PET-MAD (92 atoms): 1,134 s on 16 vCPUs (AMD EPYC).", "rev-vdW-DF2 search for a saddle and its ends in our DFT code, with the learned potential PET-MAD choosing the steps, 2 runs (92 atoms): 932 to 1,809 s each on 16 vCPUs (AMD EPYC, Intel Xeon).", "rev-vdW-DF2 relaxation of a slab in our DFT code (87 atoms): 36 s on 16 vCPUs (AMD EPYC).", "rev-vdW-DF2 single point on a slab in our DFT code, with a search for lower electronic states, 3 runs (87 to 92 atoms): 24 to 347 s each on 16 vCPUs (AMD EPYC).", "r²SCAN+rVV10 single point on a slab in our DFT code, with a search for lower electronic states, 2 runs (87 to 92 atoms): 135 to 275 s each on 16 vCPUs (AMD EPYC).", "optB88-vdW single point on a slab in our DFT code, with a search for lower electronic states, 2 runs (87 to 92 atoms): 43 to 109 s each on 16 vCPUs (AMD EPYC).", "RPBE single point on a slab in our DFT code, with a search for lower electronic states, 2 runs (87 to 92 atoms): 48 to 63 s each on 16 vCPUs (AMD EPYC).", "searches for saddles and their ends with a learned potential, and not DFT (92 atoms): 19 s on one shared H100.", "rev-vdW-DF2 force constants of an adsorbate by finite differences in our DFT code (92 atoms): 723 s on 16 vCPUs (AMD EPYC)."]}